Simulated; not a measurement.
{"formula": "TcO2", "space_group": "P2_1/c", "property": "band gap and magnetic moments under pressure", "method": {"name": "r²SCAN, from cells of slightly less and more volume with the shape and atoms relaxed, at 0 K", "program": "dft", "known_error": "In our tests of r²SCAN on nine mostly stiff crystals without moments, the gap's dE/d ln V was on average 1.0 eV from the measured one and its dE/dP 7 meV per GPa, though a soft crystal's error per GPa can be many times that, and those tests say nothing of a magnet's slopes."}, "notes": ["The remaining notes are on the crystal's structure and ground state.", "r²SCAN can choose the wrong magnetic order, or give one to a crystal that really has none."], "caution": "Some of these results are doubtful; see the notes after them.", "values": {"gap_slope_with_pressure_meV_per_GPa": null, "gap_slope_with_log_volume_eV": null, "least_direct_gap_slope_with_log_volume_eV": null, "log_moment_slope_with_log_volume": 2.53, "hydrostatic_bulk_modulus_GPa": 197}, "structure": {"cell": {"a": 5.508, "b": 4.804, "c": 5.533, "beta": 117.84}, "sites": [["Tc", "4e", 0.2375, 0.0079, 0.2208], ["O", "4e", 0.1139, 0.7015, 0.3791], ["O", "4e", 0.3938, 0.1839, 0.5944]], "relaxed_in": "r²SCAN", "starting_structure": "a calculated one from the Materials Project"}, "ground_state": {"method": "r²SCAN", "program": "dft", "energy_above_hull_meV_per_atom": 0, "band_gap_eV": 0.45, "magnetic_order": "antiferromagnetic"}, "notes_on_the_results": {"notes": ["With 2% less and more volume (steps of 0.02 in ln V), and the shape and atoms relaxed, in the same magnetic order, the pressure changes by +3.94 and −3.96 GPa, which is a bulk modulus of 197 GPa. Each 1% of volume changes a by 0.53%, b by −0.01% and c by 0.50%, and the angles too.", "The r²SCAN gap changes by −57 meV when squeezed and by +74 meV when stretched. Those make no single slope. The squeezed side alone gives a dE/d ln V of 2.86 eV and the stretched side 3.68, and neither counts as a result.", "The least direct gap changes by −45 meV when squeezed and by +62 meV when stretched. Those make no single slope. The squeezed side alone gives a dE/d ln V of 2.23 eV and the stretched side 3.10, and neither counts as a result.", "The integral of the spin density's size, which is 0.63 μB per atom, changes by −4.59% when squeezed and by +5.53% when stretched, so d ln m/d ln V is 2.53.", "The remaining notes are on the crystal's structure and ground state.", "Without a U, the gap in r²SCAN of a compound with moments on an open d shell can be several times too narrow."]}, "run_times": {"this_property": ["r²SCAN relaxation in a fixed cell, 9 runs (24 atoms, 150 k-points, spin-polarised): from 18 s (2 steps) to 55 s (7 steps) on 16 vCPUs (AMD EPYC), summing to 6.0 min.", "r²SCAN single point with band energies, 3 runs (24 atoms, 150 k-points, spin-polarised): from 21 s (bands at 47 k-points) to 35 s (bands at 46 k-points) on 16 vCPUs (AMD EPYC), summing to 77 s.", "Together these used 1.9 vCPU-hours."]}}